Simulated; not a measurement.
{"formula": "Li3FeV(PO4)2(OH)2", "space_group": "P1", "property": "magnetic ground state among collinear orders", "method": {"name": "r²SCAN+U (U = 2.5 eV on Fe and 1 eV on V)", "program": "dft", "known_error": "On oxides and halides with a U in our tests, it told rightly whether a magnet has a net moment or is an antiferromagnet in 158 of 184, missed measured ordered moments by 0.3 μB on average, and gave an order to 10 of 11 that really have none. Its competing phases and elements may have used any of our builds. Put on one zero, their energies agreed within 0.13 meV per atom in nine of ten, but about one magnetic run in fifty ended in another state."}, "notes": ["The moments are spins alone, and a site's is that within a sphere whose radius is about 0.4 of its atom's shortest bond.", "In our tests on oxides, the gap in r²SCAN with a U missed measured ones by 0.5 eV on average, and was about as often too wide as too narrow."], "caution": "Some of these results are doubtful; see the notes after them.", "structure": {"cell": {"a": 5.183, "b": 5.38, "c": 7.464, "alpha": 106.89, "beta": 109.01, "gamma": 95.69}, "sites": [["Li", "1a", 0, 0, 0], ["Li", "1a", 0.2231, 0.2331, 0.8169], ["Li", "1a", 0.5335, 0.8109, 0.5297], ["Fe", "1a", 0.7374, 0.3953, 0.669], ["V", "1a", 0.7358, 0.3924, 0.1778], ["H", "1a", 0.0757, 0.4777, 0.0415], ["H", "1a", 0.3858, 0.3504, 0.3309], ["P", "1a", 0.059, 0.012, 0.431], ["P", "1a", 0.4143, 0.7538, 0.8963], ["O", "1a", -0.0029, 0.1571, 0.2746], ["O", "1a", 0.0519, 0.7204, 0.3248], ["O", "1a", 0.1283, 0.6225, 0.734], ["O", "1a", 0.3564, 0.1309, 0.5927], ["O", "1a", 0.4049, 0.0445, 0.0081], ["O", "1a", 0.4733, 0.5868, 0.0378], ["O", "1a", 0.5757, 0.4543, 0.3859], ["O", "1a", 0.6459, 0.7586, 0.8088], ["O", "1a", 0.8574, 0.0463, 0.544], ["O", "1a", 0.9115, 0.3343, 0.9642]], "relaxed_in": "r²SCAN+U (U = 2.5 eV on Fe and 1 eV on V)", "starting_structure": "a calculated one from the Alexandria database"}, "values": {"magnetic_order": "antiferromagnetic", "kind_of_order_is_decided_in_this_method": true, "net_moment_μB_per_formula_unit": 0.0, "site_moments_μB": {"Fe": [3.48, -3.48], "V": [1.55, -1.55]}, "list_of_orders": [{"order": "the ground state's order (spins opposed in none of the Fe–V pairs at 3.66 Å, none at 3.81 Å, all of the Fe–Fe pairs at 5.18 Å and all at 5.38 Å)", "energy_meV_per_magnetic_atom": -0.7}, {"order": "spins opposed in none of the Fe–V pairs at 3.66 Å, none at 3.81 Å, none of the Fe–Fe pairs at 5.18 Å and all at 5.38 Å", "energy_meV_per_magnetic_atom": -0.4}, {"order": "spins opposed in none of the Fe–V pairs at 3.66 Å, none at 3.81 Å, all of the Fe–Fe pairs at 5.18 Å and none at 5.38 Å", "energy_meV_per_magnetic_atom": -0.3}, {"order": "parallel spins", "energy_meV_per_magnetic_atom": 0}, {"order": "spins opposed in all of the Fe–V pairs at 3.66 Å, none at 3.81 Å, all of the Fe–Fe pairs at 5.18 Å and all at 5.38 Å", "energy_meV_per_magnetic_atom": 2.1}, {"order": "Fe opposed to V (spins opposed in all of the Fe–V pairs at 3.66 Å, all at 3.81 Å, none of the Fe–Fe pairs at 5.18 Å and none at 5.38 Å)", "energy_meV_per_magnetic_atom": 3.7}]}, "ground_state": {"method": "r²SCAN+U", "program": "dft", "energy_above_hull_meV_per_atom": 38}, "notes_on_the_results": {"notes": ["By their coarse meshes of k-points, the list's energies can be several meV off.", "Spins are parallel out to 3.81 Å, and opposed in all of the Fe–Fe pairs at 5.18 Å and in all of the V–V pairs at 5.18 Å. The spins form alternating (1 −1 0) layers, 3.9 Å apart.", "This is the lowest state found from 18 collinear starts. The list's distances and energies, per Fe or V atom, are from rougher runs with fewer k-points, on the structure relaxed from parallel spins. With the full k-points, and relaxed only where that promised a gain, this state lies 0.7 meV per Fe or V atom below parallel spins. Relaxing this order promised next to no gain, so its structure is the one to which the parallel start relaxed. The list leaves out further states, from +0.8 up.", "The electrons with a U may settle in several states, and this is the lowest that a search found in this cell."]}}